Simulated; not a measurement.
{"formula": "Ni9AlB8", "space_group": "Cmcm", "property": "surface energy and work function", "of": {"face": "(1 1 1)", "terminations": ["Ni (out of Ni3B2), with Ni at 0.58 Å beneath it as cut", "Ni2B2 (out of Ni3B2), with Ni at 0.61 Å beneath it as cut"]}, "method": {"name": "r²SCAN on a slab", "program": "dft", "known_error": "In our r²SCAN tests, work functions were 0.2 eV too low on average and up to 0.7 (37 faces of 16 crystals), and five elements' mean surface energies within 21% of measurement; compounds' are untested."}, "notes": ["The slab has no spin, so any moment that Ni would take up at the face is left out.", "The surface stress is rough: in our test on one face of a metal, it went from 0.8 to 1.9 N/m with the mesh and the thickness.", "The cut shares one plane's atoms unevenly between the two sides, and a face that ends in a whole plane can have very different values.", "The cut breaks 34.5 Ni–B (2.06 to 2.27 Å), 26.6 Ni–Ni (2.48 to 2.73 Å), 11.0 Ni–Al (2.43 to 2.76 Å), 3.1 Al–B (2.74 Å) and 3.1 B–B (1.72 to 1.77 Å) bonds per nm², for the two new faces together.", "The slab's two sides differ, so its energy and stress are their means, and any pair of numbers is in the order of the terminations.", "The slab is bare and stoichiometric. A learned potential (PET-OMat) chose its cut and starting positions, from which r²SCAN relaxed it, with its middle held. A reconstruction may have been missed, and no other thickness was tried."], "values": {"mean_surface_energy_J_per_m2": 2.25, "work_function_eV": [5.03, 5.08], "mean_tensile_surface_stress_averaged_over_directions_N_per_m": 2.5, "outer_atoms_move_out_from_slab_middle_A": [{"Ni": -0.24}, {"B": -0.08, "Ni": -0.19}]}, "structure": {"cell": {"a": 7.082, "b": 8.021, "c": 10.686}, "sites": [["Ni", "4a", 0, 0, 0], ["Ni", "8f", 0, 0.2902, 0.0802], ["Ni", "8g", 0.2222, 0.8284, 0.25], ["Ni", "16h", 0.1916, 0.4302, 0.6148], ["Al", "4c", 0, 0.0887, 0.25], ["B", "4c", 0, 0.4309, 0.25], ["B", "4c", 0, 0.647, 0.25], ["B", "8f", 0, 0.2192, 0.6199], ["B", "16h", 0.2123, 0.1701, 0.5514]], "relaxed_in": "r²SCAN", "starting_structure": "a calculated one from the Materials Project", "slab": {"atoms": 108, "thickness_A": 14.3, "surface_cell": {"a": 5.35, "b": 11.95, "gamma": 86.8}}}, "ground_state": {"method": "r²SCAN", "program": "dft", "energy_above_hull_meV_per_atom": 21, "magnetic_order": "none"}, "notes_on_the_results": {"notes": ["Another cut of this face gives 2.22 J/m², as the mean of its two sides."]}, "run_times": {"this_property": ["The learned potential PET-OMat, first guess at the structure, which DFT may not use (36 atoms): 8 s on 4 vCPUs (Intel Xeon).", "The learned potential PET-OMat, screening and relaxations of candidate slabs, 5 runs: from 73 s (at most 112 atoms, 1 face) to 3.5 min (at most 112 atoms, 7 faces) on 16 vCPUs (AMD EPYC), summing to 11 min.", "r²SCAN relaxation in a fixed cell, 5 runs (cell with vacuum): from 67 s (36 atoms, 49 k-points, 6 steps) to 12 min (108 atoms, 28 k-points, 7 steps) on 16 vCPUs (Intel Xeon), summing to 26 min.", "r²SCAN single point, 9 runs: from 77 s (36 atoms, 847 k-points) to 12 min (108 atoms, 55 k-points, cell with vacuum) on 16 vCPUs (Intel Xeon), summing to 41 min.", "Together these used 21 vCPU-hours.", "These runs were for 5 cuts of its faces together."]}}